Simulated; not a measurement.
{"series": "The residual resistivity of TiN (rock salt) with W on sites of Ti", "what_changes": "their number", "about": "These values are gathered from the members' own records, and the series may have further members that aren't given here. A pair of members is compared in the methods that have both. The methods disagree on it if two put it in opposite orders, each by more than any stated margin, and it's otherwise too close to tell if one is within that margin. Signs are counted likewise. A percentage is null where the mean size is within the margin. Agreement between methods doesn't show that they're right.", "quantities": [{"quantity": "the residual resistivity, in µΩ·cm", "methods_and_checks": ["The Kubo–Greenwood formula on plane-wave DFT in VASP, with our own extrapolation from an added scattering rate η to none, in three random supercells of about 200 sites, with their atoms at rest after relaxations by a learned potential and then PBEsol. The cells' scatter leaves a value unsure by several per cent or more, in all the methods alike, so close members' order is unsure. We didn't calculate whether a crystal would hold so much disorder. We compared about 680 of our results with about 3 defects for each 100 sites, in PBEsol, with the dilute limit by another method and program, which they needn't match exactly. In hosts with ample carriers, about 530 defects with no spin gave a median of 0.99 times that limit, with four fifths between 0.78 and 1.22 times, and all between 0.3 and 2.5. Another 70 weak scatterers, whose limit is under 5 µΩ·cm, gave 0.8 to 2.3 times, and 34 that were run with spin 0.2 to 1.9. In semimetals and other hosts with few carriers, 46 gave 0.1 to 3.3 times. That leaves out the cases that we call unresolved and ten whose guests lay in another place, and no larger amount was compared. The functionals share these errors, so their spread is no bound on them. This method narrowly passed its lab check on crystals. r²SCAN (or PBEsol, for three with moments) was off by a factor of 1.32 on average, where our limit for passing is 1.35, against the measured residual resistivities of 21 crystals with 2 to 26% of vacancies or solutes. It gave 0.6 to 1.3 times the measured value, but 3.5 times for one nitride whose perfect crystal is unstable. It put in the right order all ten pairs that differ only in amount, and whose measured values differ by over 20%. None had interstitials or exchanged atoms, and none was of NiAl, TiN, Ru, Mo, Rh or Ir."], "members": [{"member": "2.9 for each 100 of all its sites, which is 6% of its Ti sites", "r²SCAN": 12.0, "PBEsol": 10.6, "LDA": 10.4}, {"member": "12.0 for each 100 of all its sites, which is 24% of its Ti sites", "r²SCAN": 64.1, "PBEsol": 56.7, "LDA": 56.4}], "agreement": {"margin": 2.0, "all methods": {"on_each_member's_sign": {"agree": 2, "disagree": 0}, "on_each_pair's_order": {"agree": 1, "disagree": 0}}, "PBEsol against r²SCAN": {"on_each_member's_sign": {"agree": 2, "disagree": 0}, "on_each_pair's_order": {"agree": 1, "disagree": 0}, "mean_difference": -4.4, "mean_absolute_difference_as_percent_of_the_mean_size": 11.6, "mean_absolute_difference_in_changes_between_members_as_percent_of_their_mean_size": 11.5}, "LDA against r²SCAN": {"on_each_member's_sign": {"agree": 2, "disagree": 0}, "on_each_pair's_order": {"agree": 1, "disagree": 0}, "mean_difference": -4.65, "mean_absolute_difference_as_percent_of_the_mean_size": 12.2, "mean_absolute_difference_in_changes_between_members_as_percent_of_their_mean_size": 11.7}}}]}